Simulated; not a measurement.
{"formula": "Mg3CdTe4", "space_group": "P-43m", "property": "infrared spectrum", "method": {"name": "r²SCAN+rVV10, from the harmonic vibrations at Γ and the Born charges, with the response to a field in r²SCAN", "program": "dft", "known_error": "In our tests of r²SCAN on 200 measured infrared and Raman lines of 41 crystals, half of the frequencies were within 1.6% and nine in ten within 7%, soft ones worst, but no intensity was compared with a measurement."}, "notes": ["By symmetry, the optical modes are A1 + E, seen in Raman spectra alone; 4T2, seen in both Raman and infrared spectra; and 2T1, seen in neither.", "The lines are at their harmonic, transverse frequencies. Stability away from Γ wasn't calculated. Intensities are areas, averaged over directions and for a mole of the formula as it's written. A relative one has the largest as 100, and is null where symmetry forbids the line. Only the main shares of the kinetic energy are given. A line with no motion named may still stretch bonds.", "The values leave out spin–orbit coupling.", "The remaining notes are on the crystal's structure and ground state.", "The gap in r²SCAN+rVV10 is typically 20 to 30% too narrow, by our tests.", "With spin–orbit coupling a gap in r²SCAN+rVV10 is usually too narrow, so it needn't be nearer the real one than the gap without."], "values": {"infrared_active_lines": 4, "strongest_line_cm-1": 244, "its_intensity_km_per_mol": 1391, "total_intensity_km_per_mol": 1802, "highest_polar_longitudinal_frequency_cm-1": 287, "lines": [{"frequency_cm-1": 44, "symmetry": "T2", "relative_intensity": 0, "raman_active": true, "kinetic_energy": "Te 59%, Cd 32%"}, {"frequency_cm-1": 56, "symmetry": "T1", "relative_intensity": null, "raman_active": false, "kinetic_energy": "Te 82%, Mg 18%"}, {"frequency_cm-1": 124, "symmetry": "E", "relative_intensity": null, "raman_active": true, "kinetic_energy": "Te 100%"}, {"frequency_cm-1": 127, "symmetry": "A1", "relative_intensity": null, "raman_active": true, "kinetic_energy": "Te 100%"}, {"frequency_cm-1": 140, "symmetry": "T2", "relative_intensity": 16, "raman_active": true, "kinetic_energy": "Cd 51%, Te 49%", "motion": "stretches Cd–Te"}, {"frequency_cm-1": 233, "symmetry": "T1", "relative_intensity": null, "raman_active": false, "kinetic_energy": "Mg 82%, Te 18%", "motion": "stretches Mg–Te"}, {"frequency_cm-1": 244, "symmetry": "T2", "relative_intensity": 100, "raman_active": true, "kinetic_energy": "Mg 84%, Te 16%", "motion": "stretches Mg–Te"}, {"frequency_cm-1": 273, "symmetry": "T2", "relative_intensity": 14, "raman_active": true, "kinetic_energy": "Mg 97%", "motion": "stretches Mg–Te"}]}, "structure": {"cell": {"a": 6.458}, "sites": [["Mg", "3c", 0, 0.5, 0.5], ["Cd", "1a", 0, 0, 0], ["Te", "4e", 0.253, 0.253, 0.253]], "relaxed_in": "r²SCAN+rVV10", "starting_structure": "an ordered model of a disordered alloy, made by putting other elements into a structure from the Materials Project or the Crystallography Open Database and relaxing it with the learned potential PET-OMat"}, "ground_state": {"method": "r²SCAN+rVV10", "program": "dft", "energy_above_hull_meV_per_atom": 2, "magnetic_order": "none"}, "notes_on_the_results": {"notes": ["The Born charges, as means over directions and each element's atoms, are 1.91 for Mg, 2.13 for Cd and −1.97 for Te. A flat surface's strongest phonon polariton, at which the permittivity is −1, lies at 284 cm⁻¹."]}, "run_times": {"this_property": ["r²SCAN+rVV10 finite-difference Γ-point phonons with their ground state (8 atoms, 54 k-points): 14 s on 16 vCPUs (AMD EPYC).", "r²SCAN DFPT permittivity and Born charges with their ground state (8 atoms, 54 k-points, 54-point k-mesh for the density and further k-points of its own for the field's response): 31 s on 4 vCPUs (AMD EPYC).", "Together these used 5.8 vCPU-minutes."]}}